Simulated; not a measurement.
{"formula": "Y3Pd7Ge2", "space_group": "I4/mmm", "property": "plasma frequency and Fermi velocity", "method": {"name": "r²SCAN", "program": "The DFT code and BoltzTraP2 26.3.1", "known_error": "In our tests on 28 metals, its plasma frequencies missed the measured ones by 13% in the median and were mostly too high, most of all in the magnets Fe and FeSn, at 1.7 and 2.6 times the measured."}, "notes": ["BoltzTraP2 interpolated the bands from 106 irreducible k-points. The sums over the Fermi surface are at 300 K, without spin–orbit coupling. The plasma frequency is Drude's, unscreened. All electrons are taken to have one mean free path λ, which isn't calculated. Correlations that make electrons heavier are left out."], "values": {"plasma_frequency_eV": 3.47, "rms_fermi_velocity_1e5_m_per_s": 4.01, "resistivity_times_mean_free_path_1e-16_ohm_m2": 18.4, "lowest_plasma_frequency_eV": 2.98, "highest_plasma_frequency_eV": 3.69, "resistivity_times_mean_free_path_along_best_axis_1e-16_ohm_m2": 15.4, "resistivity_times_mean_free_path_along_worst_axis_1e-16_ohm_m2": 30.1}, "structure": {"cell": {"a": 4.016, "c": 27.361}, "sites": [["Y", "2a", 0, 0, 0], ["Y", "4e", 0, 0, 0.1745], ["Pd", "2b", 0, 0, 0.5], ["Pd", "4e", 0, 0, 0.2779], ["Pd", "8g", 0, 0.5, 0.0782], ["Ge", "4e", 0, 0, 0.3692]], "relaxed_in": "r²SCAN", "starting_structure": "a calculated one from the Alexandria database"}, "ground_state": {"method": "r²SCAN", "program": "dft", "energy_above_hull_meV_per_atom": 79, "magnetic_order": "none"}, "notes_on_the_results": {"notes": ["The plasma frequency is 3.69 eV in the ab plane and 2.98 along c, with a root mean square of 3.47. On their own k-mesh, these sums have 0.53 states per eV and atom at the Fermi level.", "The resistivity times λ is 15.4 × 10⁻¹⁶ Ω m² in the ab plane and 30.1 along c, with a harmonic mean of 18.4."]}, "run_times": {"this_property": ["r²SCAN single point with band energies (12 atoms, 200 k-points, bands at 45 k-points): 15 s on 4 vCPUs (AMD EPYC).", "r²SCAN single point with band energies, 2 runs (12 atoms, 200 k-points): 17 s (bands at 106 k-points) and 35 s (bands at 320 k-points) on 16 vCPUs (Intel Xeon).", "BoltzTraP2, band interpolation and Boltzmann transport, 2 runs (12 atoms): 5 s (6 bands, 45 irreducible k-points) and 5 s (7 bands, 106 irreducible k-points) on 4 vCPUs (Intel Xeon).", "Together these used 16 vCPU-minutes."]}}